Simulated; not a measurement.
{"material": "amorphous SiO₂/largely crystalline HfO₂ with an oxide layer of 75% Ag and 25% Sr", "family": "dipole layers between amorphous silica and largely crystalline hafnia", "design": {"dopant": "Ag", "codopant": "Sr", "share": 25}, "added_cations_1e14_per_cm2": {"Ag": 5.44, "Sr": 1.81}, "method": "Learned potentials made this structure. NEP89 quenched the two films, and PET-MAD relaxed them, and then, with every mass set to 25 u, melted the middle of the stack at 5000 K, held it at 3200 K for 4.5 ps, cooled it to 1400 K in 9 ps and then to 100 K, and relaxed it. r²SCAN at 500 eV (PAW, Γ point, dipole correction) then relaxed it for up to 12 steps, towards 0.12 eV/Å. Atoms tagged 0 stayed where the potentials put them, and those tagged 2 moved as one body. The undoped stacks' and crystalline oxides' values were calculated beforehand in the DFT code, with the same PAW files. A threshold shift is the vacuum step of a blank, which is the same stack with a layer of HfO₂, less this stack's.", "check_against_measurements": "This method missed its check: for six elements, differences between mean shifts were 0.32 V off, where 0.25 was allowed and predicting no change gives 0.44. That supports a large change's direction, and not its size. The other quantities are unchecked. No measured shift was compared for Ag. Measured with Sr alone, in other stacks: the most negative of five caps of unknown dose (Kirsch et al., Applied Physics Letters, 2008), whose shifts were 0.25 to 0.6 V in size (Sivasubramani et al., VLSI Symposium 2007).", "limits": "There is no silicon channel, gate metal or fixed charge, and the layer was put at the interface by hand. The potentials have no explicit long-range electrostatics. PET-MAD's energies favour large dipoles more than r²SCAN's do, so it probably exaggerates differences between layers. The slab's free faces can set its gap. The melt's height is fixed by an assumed volume for each oxide, which the added thickness mostly repeats.", "note": "This is one small glass. Its step scatters from glass to glass by 0.6 to 1.2 V, depending on the layer, so only the mean of many is a prediction. A state's shares are as the DFT code divides it among the atoms, and another division would give other shares.", "zero_of_the_shifts": "The blank only adds HfO₂ to HfO₂, which should shift nothing, yet its vacuum step lies 0.26 ± 0.05 V from that of the stack with no layer, for an unknown cause. So the zero of these shifts is unsure by about that much, and those from the blank were mostly more negative than the measured ones.", "threshold_shift_of_all_cells_V": {"mean": -1.051, "standard_error": 0.075, "cells": 123, "mean_from_the_stack_with_no_layer": -0.787}, "r2SCAN": {"vacuum_step_hafnia_less_silica_eV": 1.19, "slab_gap_eV": 2.294, "highest_filled_state_shares": {"O": 0.95, "Si": 0.0, "Hf": 0.04, "Ag": 0.0, "Sr": 0.0}, "lowest_empty_state_shares": {"O": 0.52, "Si": 0.11, "Hf": 0.01, "Ag": 0.36, "Sr": 0.01}, "threshold_shift_V": -2.573, "largest_force_left_eV_per_angstrom": 0.09, "dopants": {"Ag": {"effective_coordination_number": 2.75, "oxygen_bond_angstrom": 2.24, "share_of_its_oxygens_on_Si": 0.79, "share_of_its_oxygens_on_Hf": 0.29}, "Sr": {"effective_coordination_number": 5.78, "oxygen_bond_angstrom": 2.53, "share_of_its_oxygens_on_Si": 0.25, "share_of_its_oxygens_on_Hf": 0.83}}, "Si_O_Si_bridges": 43, "oxygens_on_one_Si": 10, "O_O_bonds": 0}, "structure_from_the_learned_potentials": {"cell_angstrom": [10.5, 10.5, 29.0], "elements": "O O O O O O O O Si O Si O O O Si O Si O O Si O Si O O Si Si Si O O O Si O O O Si O Si O O O Si O O O O O O O O Si Si Si Si O Si O O O O Si O O Si O Si O Si O O O Si Si Hf O O Hf Hf O O O O Hf O O O O O Hf O Hf O O O O Hf O O Hf O Hf O Hf O O O O O O Hf O O O O Hf Hf Hf O Hf O O Hf O O O Hf O Hf O O O Hf Hf O O Hf O Hf O O O Hf O Hf O Ag O Sr Ag O Ag O O Ag Ag Ag O Sr", "tags": "0010101011011011001010000001111001010101011010001010001011110011101010112121222212122121111211212112121222112222121121221121221221221121111212111111111111111", "positions_angstrom": [[5.346, 7.885, 5.729], [6.791, 5.822, 6.129], [7.765, 0.89, 13.145], [0.037, 2.566, 6.945], [8.294, 4.871, 12.709], [3.437, 4.273, 8.364], [7.38, 5.118, 10.229], [1.665, 0.792, 5.976], [4.63, 6.612, 13.0], [9.723, 1.692, 9.809], [1.586, 2.216, 6.739], [8.268, 7.298, 11.531], [1.834, 8.693, 11.721], [2.336, 8.826, 7.475], [8.363, 0.742, 9.623], [1.54, 3.187, 10.045], [7.77, 0.373, 6.577], [4.191, 5.452, 6.105], [5.987, 6.1, 12.227], [1.474, 7.513, 7.951], [7.222, 1.325, 10.608], [8.383, 5.905, 6.399], [7.542, 0.557, 8.173], [5.347, 9.317, 7.925], [9.937, 8.491, 6.189], [5.214, 8.133, 9.04], [2.143, 9.734, 6.114], [10.243, 3.111, 12.044], [4.792, 8.082, 13.656], [3.994, 8.439, 10.056], [1.74, 10.044, 12.697], [5.153, 6.782, 8.124], [8.458, 3.424, 8.264], [3.316, 2.73, 13.026], [2.932, 2.97, 9.179], [5.183, 1.082, 12.213], [5.375, 6.476, 6.527], [6.735, 9.493, 11.814], [8.534, 5.994, 8.024], [3.42, 6.596, 11.813], [9.028, 3.075, 6.766], [9.383, 3.135, 14.468], [9.896, 4.516, 9.93], [8.937, 9.77, 6.278], [0.19, 10.47, 12.92], [9.098, 7.178, 5.652], [3.725, 9.862, 5.673], [1.899, 6.135, 7.172], [8.71, 9.689, 10.11], [8.52, 4.809, 9.134], [7.663, 8.636, 10.806], [2.922, 4.879, 6.933], [5.168, 9.394, 6.296], [10.449, 7.977, 7.643], [6.703, 0.627, 11.99], [0.84, 8.941, 5.41], [6.639, 8.019, 9.731], [2.582, 0.592, 11.67], [2.424, 9.889, 14.126], [9.302, 2.329, 15.887], [6.382, 10.398, 5.863], [2.355, 1.893, 8.125], [2.724, 7.689, 10.837], [3.944, 2.358, 10.282], [9.677, 4.125, 13.21], [8.192, 1.866, 6.069], [3.752, 1.766, 11.862], [2.261, 3.598, 6.141], [1.803, 7.247, 9.537], [8.988, 4.465, 5.914], [10.468, 3.061, 10.438], [7.481, 5.838, 11.695], [3.919, 2.464, 23.165], [9.24, 7.745, 19.786], [2.63, 4.218, 23.535], [5.508, 7.696, 18.354], [1.254, 4.216, 22.065], [0.131, 9.467, 21.769], [7.911, 5.96, 21.575], [7.906, 9.461, 21.574], [4.268, 6.011, 17.879], [3.916, 9.464, 23.166], [1.529, 6.022, 17.916], [5.384, 5.965, 21.767], [5.07, 7.714, 23.586], [6.716, 4.329, 19.952], [2.658, 9.465, 21.583], [5.391, 4.261, 18.336], [1.501, 4.29, 19.913], [0.25, 4.354, 18.29], [1.614, 9.336, 17.77], [7.876, 7.713, 23.527], [4.227, 9.066, 17.568], [9.636, 9.382, 17.891], [1.253, 7.717, 22.067], [6.756, 5.982, 17.812], [2.625, 0.715, 23.537], [2.971, 9.478, 19.359], [1.5, 7.716, 19.922], [3.921, 5.964, 23.163], [6.886, 0.737, 19.911], [6.505, 4.216, 22.06], [3.947, 0.71, 19.362], [10.316, 7.717, 23.59], [5.072, 4.215, 23.588], [2.628, 7.718, 23.539], [6.872, 9.191, 17.93], [4.01, 4.242, 19.814], [9.164, 9.464, 23.158], [2.661, 5.968, 21.582], [0.134, 2.467, 21.769], [5.38, 9.467, 21.77], [8.128, 1.239, 15.775], [9.166, 2.466, 23.159], [9.191, 0.143, 14.283], [0.414, 0.554, 18.013], [5.067, 0.716, 23.59], [2.915, 2.464, 19.35], [7.874, 0.717, 23.523], [10.314, 0.716, 23.587], [0.188, 7.707, 18.389], [6.79, 2.82, 17.913], [7.877, 4.218, 23.536], [6.75, 7.623, 19.958], [6.497, 0.716, 22.058], [7.908, 2.474, 21.575], [8.139, 9.561, 19.373], [0.137, 5.968, 21.774], [10.319, 4.214, 23.589], [1.444, 0.557, 19.812], [1.251, 0.716, 22.065], [9.166, 5.964, 23.161], [9.274, 0.992, 19.089], [9.552, 6.06, 17.923], [6.5, 7.716, 22.057], [4.046, 7.742, 19.787], [2.896, 5.987, 19.471], [4.108, 2.832, 17.72], [9.261, 4.179, 19.642], [2.659, 2.462, 21.583], [8.122, 5.984, 19.429], [5.382, 2.467, 21.77], [7.975, 2.511, 19.445], [1.325, 2.488, 18.028], [6.744, 8.39, 14.322], [8.756, 8.828, 14.712], [3.126, 8.188, 15.567], [2.697, 10.413, 9.434], [4.226, 5.662, 14.25], [5.869, 5.896, 15.713], [9.444, 3.277, 17.142], [0.075, 1.186, 15.852], [2.077, 1.767, 14.688], [9.787, 7.092, 14.203], [2.258, 4.542, 13.629], [0.208, 5.286, 13.634], [5.598, 0.766, 17.486]]}, "structure_after_r2SCAN": {"cell_angstrom": [10.5, 10.5, 29.0], "elements": "O O O O O O O O Si O Si O O O Si O Si O O Si O Si O O Si Si Si O O O Si O O O Si O Si O O O Si O O O O O O O O Si Si Si Si O Si O O O O Si O O Si O Si O Si O O O Si Si Hf O O Hf Hf O O O O Hf O O O O O Hf O Hf O O O O Hf O O Hf O Hf O Hf O O O O O O Hf O O O O Hf Hf Hf O Hf O O Hf O O O Hf O Hf O O O Hf Hf O O Hf O Hf O O O Hf O Hf O Ag O Sr Ag O Ag O O Ag Ag Ag O Sr", "tags": "0010101011011011001010000001111001010101011010001010001011110011101010112121222212122121111211212112121222112222121121221121221221221121111212111111111111111", "positions_angstrom": [[5.346, 7.885, 5.729], [6.791, 5.822, 6.129], [7.774, 0.923, 13.134], [0.037, 2.566, 6.945], [8.304, 5.013, 12.597], [3.437, 4.273, 8.364], [7.355, 5.123, 10.171], [1.665, 0.792, 5.976], [4.646, 6.638, 12.86], [9.756, 1.727, 9.777], [1.586, 2.216, 6.739], [8.33, 7.357, 11.408], [1.822, 8.755, 11.633], [2.336, 8.826, 7.475], [8.386, 0.791, 9.607], [1.55, 3.203, 10.042], [7.77, 0.373, 6.577], [4.191, 5.452, 6.105], [5.988, 6.249, 12.009], [1.474, 7.513, 7.951], [7.26, 1.388, 10.593], [8.383, 5.905, 6.399], [7.542, 0.557, 8.173], [5.347, 9.317, 7.925], [9.937, 8.491, 6.189], [5.214, 8.133, 9.04], [2.143, 9.734, 6.114], [10.218, 3.164, 12.023], [4.776, 8.114, 13.493], [3.993, 8.439, 10.036], [1.73, 10.091, 12.649], [5.153, 6.782, 8.124], [8.458, 3.424, 8.264], [3.35, 2.863, 12.888], [2.932, 2.97, 9.179], [5.202, 1.108, 12.192], [5.375, 6.476, 6.527], [6.763, 9.548, 11.737], [8.534, 5.994, 8.024], [3.375, 6.587, 11.752], [9.028, 3.075, 6.766], [9.183, 3.44, 14.392], [9.912, 4.544, 9.901], [8.937, 9.77, 6.278], [0.177, 10.523, 12.796], [9.098, 7.178, 5.652], [3.725, 9.862, 5.673], [1.899, 6.135, 7.172], [8.756, 9.745, 10.063], [8.52, 4.809, 9.134], [7.698, 8.696, 10.736], [2.922, 4.879, 6.933], [5.168, 9.394, 6.296], [10.449, 7.977, 7.643], [6.728, 0.675, 11.965], [0.84, 8.941, 5.41], [6.67, 8.07, 9.67], [2.601, 0.639, 11.64], [2.398, 9.914, 14.062], [9.363, 2.512, 15.688], [6.382, 10.398, 5.863], [2.355, 1.893, 8.125], [2.712, 7.711, 10.808], [3.976, 2.346, 10.224], [9.673, 4.272, 13.11], [8.192, 1.866, 6.069], [3.78, 1.803, 11.815], [2.261, 3.598, 6.141], [1.788, 7.245, 9.521], [8.988, 4.465, 5.914], [10.482, 3.094, 10.431], [7.49, 5.941, 11.577], [4.327, 2.904, 22.59], [9.638, 8.152, 19.219], [3.038, 4.657, 22.96], [5.912, 8.107, 17.802], [1.661, 4.656, 21.49], [0.539, 9.906, 21.193], [8.319, 6.399, 20.999], [8.313, 9.901, 20.999], [4.626, 6.452, 17.29], [4.323, 9.904, 22.59], [1.914, 6.481, 17.299], [5.792, 6.405, 21.192], [5.478, 8.154, 23.011], [7.139, 4.732, 19.38], [3.065, 9.904, 21.007], [5.761, 4.672, 17.808], [1.894, 4.732, 19.302], [0.629, 4.748, 17.754], [1.966, 9.769, 17.306], [8.283, 8.153, 22.951], [4.576, 9.457, 17.061], [9.986, 9.798, 17.295], [1.66, 8.157, 21.492], [7.135, 6.374, 17.284], [3.032, 1.154, 22.962], [3.388, 9.9, 18.837], [1.899, 8.122, 19.348], [4.329, 6.404, 22.588], [7.266, 1.173, 19.302], [6.912, 4.656, 21.485], [4.346, 1.139, 18.81], [10.724, 8.157, 23.015], [5.479, 4.655, 23.012], [3.035, 8.157, 22.963], [7.234, 9.593, 17.35], [4.398, 4.681, 19.274], [9.572, 9.904, 22.583], [3.069, 6.408, 21.006], [0.541, 2.906, 21.194], [5.788, 9.906, 21.195], [8.266, 1.343, 15.688], [9.574, 2.905, 22.583], [9.248, 0.172, 14.237], [0.774, 0.968, 17.585], [5.475, 1.156, 23.014], [3.303, 2.877, 18.786], [8.282, 1.157, 22.948], [10.722, 1.155, 23.012], [0.544, 8.128, 17.846], [7.132, 3.244, 17.354], [8.285, 4.658, 22.96], [7.164, 8.062, 19.383], [6.905, 1.156, 21.482], [8.316, 2.913, 21.0], [8.493, 9.978, 18.814], [0.544, 6.407, 21.199], [10.726, 4.654, 23.014], [1.88, 1.045, 19.286], [1.658, 1.156, 21.49], [9.573, 6.403, 22.586], [9.693, 1.306, 18.74], [9.928, 6.44, 17.325], [6.908, 8.156, 21.482], [4.46, 8.147, 19.251], [3.285, 6.428, 18.906], [4.462, 3.27, 17.17], [9.691, 4.647, 19.143], [3.067, 2.902, 21.008], [8.518, 6.39, 18.879], [5.789, 2.906, 21.194], [8.395, 2.93, 18.86], [1.71, 2.892, 17.415], [6.716, 8.509, 14.205], [8.754, 8.863, 14.557], [3.26, 8.215, 15.485], [2.444, 10.399, 9.482], [4.409, 5.585, 14.044], [6.254, 5.953, 15.239], [9.687, 3.366, 16.992], [0.18, 1.467, 15.444], [2.106, 2.033, 14.477], [9.815, 7.115, 14.228], [2.347, 4.768, 13.786], [0.27, 5.371, 13.5], [5.931, 1.169, 16.92]]}, "run_times": ["melt and quench of 2 cells with the learned potential PET-MAD, 64 runs (157 atoms): 2,708 to 5,599 s each on 4 vCPUs (AMD EPYC, Intel Xeon).", "r²SCAN relaxation, 125 runs (157 atoms): 108 to 845 s each on 16 vCPUs (AMD EPYC, Intel Xeon).", "HSE06 single point, 4 runs (157 atoms): 424 to 968 s each on 16 vCPUs (AMD EPYC, Intel Xeon)."]}